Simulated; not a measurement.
{"material": "amorphous La₂₉Ti₂₆Ta₂₄Si₂₁ oxide", "family": "optical oxide films and glasses", "design": {"base": "Ti", "second": "Ta", "second_percent": 24, "third": "Si", "third_percent": 21, "fourth": "La", "fourth_percent": 29}, "nominal_atomic_percent": {"La": 9.75, "O": 66.39, "Si": 7.06, "Ta": 8.07, "Ti": 8.74}, "method": "One cell of this glass, which learned potentials quenched from the melt and DFT then relaxed. One cell's values scatter about the glass's. Springs kept the hot anions from pairing. So fast a quench leaves more disorder than a real glass has, and the composition may really crystallise or unmix. VASP then calculated the cells in r²SCAN+rVV10 at one k-point, without spin. A cell counts as relaxed if no force is over 0.15 eV/Å. A learned potential proposes how the ions follow a strain or a field, and directions in which it slides are pinned. That can leave one cell's modulus a fifth too high. The moduli are Voigt's averages, an upper bound. Neighbours are counted within 1.32 times the cation's usual distance to its three nearest anions, and their means are over the cations. The mean bond length averages each kind of bond's median. The formation energy is from the elements' crystals and molecules, whose runs had their own cutoff and k-meshes, with no correction. The electrons' responses are plain r²SCAN's. The spectrum is of independent electrons on a finer mesh, with the empty bands raised by HSE06's shift. Tauc's line is fitted where α is 30,000 to 200,000 per cm, and no gap is given where it ends well below the cells' lowest transitions. The index is at 633 nm, from ε∞ in a finite field, with that spectrum's dispersion.", "check_against_measurements": {"summary": "Against measurements on dense films and bulk glasses of oxides and oxynitrides, this method's mean error, and its root-mean-square error in a change, were: density 1% low and 5% (45 cases); Young's modulus 18% low and 21% (29 cases); index 1% high and 3% (34 cases); dielectric constant κ 3% low and 37% (76 cases); Tauc gap 13% low and 23% (31 cases, and 1 with no value). Over amorphous materials of all sorts, they were 1% high and 2% for 50 bond lengths, and 1% high and 13% for 53 coordination numbers. No formation energy or thermal conductivity was compared.", "properties": {"density": {"bar": "met", "least_change_taken_as_resolved": "12%"}, "Young's modulus": {"bar": "missed, with an error in a change of 21% (23% among films), against a bar of 11% and 64% for predicting no change", "least_change_taken_as_resolved": "26%"}, "refractive index": {"bar": "missed, with an error in a change of 4.1% among films, against a bar of 3.5% and 19% for predicting no change", "least_change_taken_as_resolved": "7%"}, "dielectric constant κ": {"bar": "missed, with an error in a change of 37% (45% among films), against a bar of 15% and 90% for predicting no change", "least_change_taken_as_resolved": "57%"}, "Tauc gap": {"bar": "missed, with an error in a change of 23%, against a bar of 9% and 39% for predicting no change", "least_change_taken_as_resolved": "26%"}, "mean bond length": {"bar": "missed, with an error in a change of 2.7% among films, against a bar of 2% and 22% for predicting no change", "least_change_taken_as_resolved": "4%"}, "mean coordination number": {"bar": "missed, with an error in a change of 13% (15% among films), against a bar of 10% and 69% for predicting no change", "least_change_taken_as_resolved": "17%"}}}, "atoms_in_the_cell": {"La": 10, "O": 67, "Si": 7, "Ta": 8, "Ti": 9}, "density_g_per_cm3": 5.611, "youngs_modulus_gpa": 73.15, "mean_coordination": 5.735, "mean_bond_length_angstrom": 2.121, "formation_energy_ev_per_atom": -3.318, "static_dielectric_constant": 21.093, "refractive_index": 2.05, "tauc_gap_ev": 4.538, "bulk_modulus_gpa": 74.259, "shear_modulus_gpa": 27.38, "electronic_dielectric_constant": 4.051, "hse06_gap_between_levels_at_gamma_ev": 4.65, "failures": [], "structure_from_the_learned_potential": {"cubic_cell_side_angstrom": 11.022, "positions_angstrom": {"La": [[3.396, 0.109, 0.435], [10.687, 6.991, 5.47], [2.127, 4.695, 10.213], [4.643, 8.146, 2.988], [11.005, 9.485, 2.182], [6.274, 2.157, 9.798], [10.72, 10.989, 6.055], [0.329, 2.907, 3.584], [7.412, 8.207, 7.622], [2.806, 1.802, 7.75]], "O": [[1.647, 7.277, 8.517], [2.195, 5.046, 3.773], [3.846, 9.623, 7.071], [4.834, 3.153, 8.062], [4.182, 10.142, 4.275], [3.641, 4.654, 6.045], [7.768, 4.088, 4.435], [8.785, 4.308, 2.178], [4.818, 1.929, 0.452], [4.409, 1.135, 5.806], [7.642, 9.451, 9.877], [8.87, 6.766, 8.972], [10.73, 2.417, 1.304], [0.0, 0.176, 9.088], [2.176, 7.394, 5.494], [2.986, 3.809, 1.163], [10.15, 8.84, 9.545], [8.98, 10.03, 7.462], [6.956, 0.707, 4.899], [6.863, 8.735, 2.376], [0.815, 8.086, 0.035], [4.233, 6.898, 7.52], [6.747, 9.061, 5.088], [2.429, 9.874, 9.528], [5.256, 8.756, 9.14], [8.398, 1.293, 8.965], [6.93, 0.059, 0.66], [10.299, 3.013, 9.987], [9.306, 7.973, 0.976], [0.244, 4.745, 2.109], [7.52, 2.047, 2.794], [1.158, 0.211, 3.74], [8.436, 5.334, 10.893], [4.511, 0.42, 9.123], [1.932, 2.03, 10.076], [6.454, 6.126, 8.842], [10.056, 4.545, 7.784], [9.849, 9.108, 4.625], [9.58, 0.196, 0.185], [8.166, 2.484, 6.615], [2.506, 8.927, 1.822], [8.434, 7.038, 3.749], [2.274, 6.351, 1.525], [10.9, 2.299, 7.117], [5.704, 6.48, 4.124], [1.077, 0.147, 0.848], [8.108, 2.648, 0.48], [0.941, 9.173, 7.175], [10.95, 5.556, 10.789], [6.135, 10.451, 7.409], [8.382, 6.705, 6.197], [4.512, 3.742, 3.681], [6.051, 4.009, 1.559], [0.259, 4.525, 5.527], [7.762, 3.973, 8.847], [8.798, 10.415, 2.678], [6.084, 7.251, 0.192], [1.707, 4.001, 7.882], [3.511, 1.397, 2.727], [6.321, 5.14, 6.431], [4.233, 5.247, 9.457], [1.955, 0.464, 6.13], [3.365, 7.424, 10.664], [2.399, 2.674, 4.817], [0.479, 7.126, 3.277], [4.932, 9.447, 0.943], [9.67, 1.684, 4.527]], "Si": [[2.248, 7.782, 0.723], [0.325, 3.906, 7.025], [4.797, 10.071, 8.344], [1.267, 5.856, 2.698], [7.481, 3.387, 1.837], [3.262, 4.083, 4.581], [7.9, 5.515, 9.365]], "Ta": [[9.897, 4.13, 0.591], [0.267, 1.351, 10.677], [5.609, 10.721, 5.561], [7.277, 5.837, 4.847], [2.701, 7.987, 7.097], [9.063, 10.542, 9.29], [4.841, 4.958, 7.499], [2.872, 0.689, 4.397]], "Ti": [[6.61, 9.071, 0.582], [8.133, 8.847, 3.811], [8.287, 0.71, 1.501], [9.95, 7.234, 10.602], [4.37, 3.063, 1.885], [4.955, 6.996, 9.868], [0.961, 9.058, 9.072], [9.149, 2.911, 8.074], [8.018, 2.269, 4.808]]}}, "structure_relaxed_by_dft": {"cubic_cell_side_angstrom": 11.031, "positions_angstrom": {"La": [[3.412, 0.137, 0.473], [10.62, 6.882, 5.361], [2.076, 4.641, 10.224], [4.694, 8.164, 2.952], [11.026, 9.482, 2.194], [6.299, 2.122, 9.802], [10.743, 10.963, 6.03], [0.324, 2.826, 3.562], [7.384, 8.214, 7.626], [2.807, 1.771, 7.793]], "O": [[1.723, 7.311, 8.587], [2.198, 5.018, 3.742], [3.835, 9.643, 7.074], [4.781, 3.195, 8.166], [4.172, 10.142, 4.282], [3.599, 4.646, 6.058], [7.775, 4.097, 4.432], [8.824, 4.34, 2.188], [4.905, 1.921, 0.499], [4.409, 1.134, 5.808], [7.659, 9.482, 9.861], [8.831, 6.793, 8.98], [10.58, 2.316, 1.341], [0.035, 0.167, 9.115], [2.039, 7.359, 5.519], [3.059, 3.815, 1.155], [10.187, 8.836, 9.526], [8.998, 10.007, 7.446], [6.943, 0.701, 4.855], [6.916, 8.762, 2.388], [0.828, 8.125, 0.056], [4.234, 6.928, 7.425], [6.758, 9.066, 5.098], [2.455, 9.937, 9.598], [5.269, 8.753, 9.105], [8.456, 1.293, 8.959], [7.015, 0.089, 0.684], [10.384, 3.041, 10.027], [9.298, 8.035, 0.958], [0.343, 4.615, 1.988], [7.556, 2.08, 2.782], [1.143, 0.224, 3.765], [8.448, 5.364, 10.905], [4.533, 0.422, 9.14], [1.948, 2.014, 10.133], [6.415, 6.094, 8.865], [10.048, 4.545, 7.758], [9.904, 9.087, 4.588], [9.61, 0.151, 0.154], [8.096, 2.503, 6.618], [2.51, 8.921, 1.891], [8.421, 7.037, 3.783], [2.281, 6.332, 1.459], [10.835, 2.273, 7.125], [5.675, 6.497, 4.124], [1.096, 0.178, 0.917], [8.101, 2.717, 0.458], [0.998, 9.232, 7.242], [10.942, 5.609, 10.782], [6.139, 10.472, 7.41], [8.344, 6.687, 6.217], [4.535, 3.727, 3.719], [6.069, 4.074, 1.604], [0.241, 4.45, 5.491], [7.778, 3.971, 8.876], [8.85, 10.468, 2.691], [6.151, 7.313, 0.177], [1.676, 3.948, 7.878], [3.504, 1.406, 2.735], [6.279, 5.122, 6.438], [4.116, 5.366, 9.445], [1.945, 0.482, 6.15], [3.452, 7.585, 10.754], [2.397, 2.658, 4.812], [0.425, 7.015, 3.178], [5.002, 9.516, 0.942], [9.654, 1.689, 4.569]], "Si": [[2.259, 7.811, 0.747], [0.297, 3.868, 7.01], [4.796, 10.084, 8.341], [1.291, 5.782, 2.625], [7.502, 3.435, 1.845], [3.254, 4.068, 4.587], [7.882, 5.52, 9.377]], "Ta": [[9.898, 4.144, 0.578], [0.258, 1.333, 10.72], [5.612, 10.721, 5.56], [7.225, 5.821, 4.874], [2.658, 8.005, 7.081], [9.112, 10.533, 9.27], [4.786, 4.991, 7.523], [2.879, 0.691, 4.413]], "Ti": [[6.685, 9.124, 0.586], [8.151, 8.851, 3.821], [8.38, 0.753, 1.511], [9.933, 7.253, 10.601], [4.421, 3.07, 1.91], [4.964, 7.047, 9.902], [1.004, 9.085, 9.125], [9.124, 2.899, 8.039], [7.992, 2.265, 4.801]]}}, "run_times": ["melt and quench on the learned potential PET-MAD-S 1.6 (with VASP's single points, to correct its pressure), 6 runs (99 to 101 atoms): 6,415 to 9,959 s each on 4 vCPUs (AMD EPYC).", "r²SCAN+rVV10 relaxation in VASP, 6 runs (99 to 101 atoms): 720 to 6,295 s each on 16 vCPUs (AMD EPYC, Intel Xeon).", "r²SCAN response to a field in VASP, 4 runs (99 to 101 atoms): 1,494 to 3,068 s each on 16 vCPUs (AMD EPYC, Intel Xeon).", "r²SCAN+rVV10 force constants in VASP, 4 runs (99 to 101 atoms): 1,261 to 1,663 s each on 16 vCPUs (AMD EPYC, Intel Xeon).", "r²SCAN+rVV10 elastic constants in VASP, 5 runs (99 to 101 atoms): 1,446 to 2,418 s each on 16 vCPUs (AMD EPYC, Intel Xeon).", "HSE06 levels in VASP, 4 runs (99 to 101 atoms): 296 to 678 s each on 16 vCPUs (AMD EPYC).", "r²SCAN optical spectrum in VASP, 4 runs (99 to 101 atoms): 682 to 1,297 s each on 16 vCPUs (AMD EPYC, Intel Xeon).", "r²SCAN+rVV10 elastic constants in VASP, with no result: 1,748 s on 16 vCPUs (AMD EPYC).", "r²SCAN response to a field in VASP (again, by damped steps, as the Born charges had missed their sum rule) (99 atoms): 1,979 s on 16 vCPUs (Intel Xeon)."]}